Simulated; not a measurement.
{"formula": "Gd2HfN3", "space_group": "P-3m1", "property": "Mössbauer parameters", "of": {"nucleus": "155Gd"}, "method": {"name": "r²SCAN", "program": "dft", "known_error": "In our tests its isomer shifts missed 17 measured ones by 0.02 mm/s on average, of a range of 0.7."}, "notes": ["The parameters are for atoms at rest. Velocities are for the γ ray of 86.5 keV. The coupling is eQVzz, for the ground level's tabulated quadrupole moment Q of +1270 mb (Stone, IAEA, INDC(NDS)-0833, 2021).", "The isomer shift is against a source in SmPd₃, from the density at the nucleus by a straight line that is fitted to the measured shifts of 17 sites. Thirteen of those sites are in closely related silicides, and none is in an oxide. In our tests on three metals, Vzz was 0.4 to 1.6 times the measured one.", "Spin–orbit coupling is left out, which can move the gradients at and beside Gd and Hf. In our tests it moved some heavy elements' by next to nothing, and Bi's in Bi₂Se₃ by over half.", "The gradients are those of the magnetic state, whose order, uneven filling of the orbitals or slight distortion can give a site a gradient or an asymmetry that the structure's symmetry forbids.", "The remaining notes are on the crystal's structure and ground state.", "r²SCAN can choose the wrong magnetic order in a metal."], "caution": "The crystal's structure or ground state is in some doubt; see the notes after the results.", "values": {"sites": {"Gd": {"isomer_shift_mm_per_s": 0.45, "quadrupole_coupling_mm_per_s": -2.92, "Vzz_1e21_V_per_m2": -6.64, "asymmetry": 0, "Vzz_axis": "along c"}}}, "structure": {"cell": {"a": 3.371, "c": 8.441}, "sites": [["Gd", "2d", "1/3", "2/3", 0.33], ["Hf", "1a", 0, 0, 0], ["N", "1b", 0, 0, 0.5], ["N", "2d", "1/3", "2/3", 0.8577]], "relaxed_in": "r²SCAN", "starting_structure": "a calculated one from the Open Quantum Materials Database"}, "ground_state": {"method": "r²SCAN", "program": "dft", "energy_above_hull_meV_per_atom": 11, "magnetic_order": "antiferromagnetic", "kind_of_order_is_decided_in_this_method": false}, "notes_on_the_results": {"notes": ["No hyperfine field is given, since in our tests at Eu and Gd its contact part was 3 to 8 times the whole measured field.", "The remaining notes are on the crystal's structure and ground state.", "The magnetic order is undecided, since the lowest states are too close to rank with confidence."]}, "run_times": {"this_property": ["r²SCAN single point with electric field gradients, 2 runs (6 atoms, spin-polarised): 26 s (2,888 k-points) and 37 s (4,608 k-points) on 16 vCPUs (AMD EPYC)."]}}